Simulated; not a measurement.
{"formula": "BaV8O21", "space_group": "P-1", "property": "point defect", "of": {"defect": "K on Ba's site"}, "method": {"name": "HSE06 supercell at one k-point, with the atoms held where r²SCAN left them after a search in PBEsol, and corrected for its size", "program": "VASP 6.6.1, with our DFT code for the band gap and the permittivities, and pydefect 0.10.1 for the correction", "known_error": "Only two deep acceptors' levels were checked, which were 0.06 and 0.13 eV deeper than measured; it binds localised holes less deeply than our study in r²SCAN, by up to 2 eV in the widest gaps."}, "notes": ["Charges from +1 to −1 were calculated, in a supercell of 120 atoms whose images lie 9.2 Å apart. There, at one mean-value k-point, away from Γ, VASP relaxed eleven defect structures with PBEsol, and then, with r²SCAN, the best at each charge that the defect held. A relaxation stops, often at its first step in the second functional, once it is predicted to gain under 4 meV more in the first or 8 meV in the second, and that gain is counted. One that runs out of steps may have up to 50 meV left. The size correction (after Kumagai and Oba) uses a static permittivity of 13 to 31 by axis.", "But for a few atoms, the crystal's cell is nearly 2 copies of a smaller one. The smaller cell's bands and phonon branches are folded into this one's zone, so a gap may be direct, or a state or mode lie at Γ, only by that folding.", "This K has no valence electron left to give once the defect's charge is −1, so at +1 the further holes are on the host's atoms. Only the nearest neighbours are listed, so longer bonds may be left out.", "In such a compound of V, HSE06's gap may be too wide as well as too narrow, and the levels' depths err with it.", "The remaining notes are on the crystal's structure and ground state.", "The gap in r²SCAN is typically 20 to 30% too narrow, by our tests."], "caution": "Some of these results are doubtful; see the notes after them.", "structure": {"cell": {"a": 7.108, "b": 7.745, "c": 14.863, "alpha": 89.04, "beta": 89.86, "gamma": 76.87}, "sites": [["Ba", "2i", 0.2364, 0.053, 0.689], ["V", "2i", 0.0445, 0.8197, 0.9249], ["V", "2i", 0.083, 0.6637, 0.5214], ["V", "2i", 0.0712, 0.6195, 0.7293], ["V", "2i", 0.1568, 0.3772, 0.9275], ["V", "2i", 0.3426, 0.625, 0.0725], ["V", "2i", 0.4306, 0.3813, 0.269], ["V", "2i", 0.4117, 0.3397, 0.4762], ["V", "2i", 0.4553, 0.1803, 0.0753], ["O", "1a", 0, 0, 0], ["O", "1d", 0.5, 0, 0], ["O", "2i", 0.0249, 0.9098, 0.8264], ["O", "2i", 0.0319, 0.8154, 0.4455], ["O", "2i", 0.0639, 0.7698, 0.6242], ["O", "2i", 0.0959, 0.6111, 0.0335], ["O", "2i", 0.1071, 0.5716, 0.8587], ["O", "2i", 0.1423, 0.4236, 0.4667], ["O", "2i", 0.1325, 0.4251, 0.6878], ["O", "2i", 0.1727, 0.3335, 0.2611], ["O", "2i", 0.1913, 0.2344, 0.0492], ["O", "2i", 0.1931, 0.2236, 0.8555], ["O", "2i", 0.303, 0.7777, 0.1427], ["O", "2i", 0.3086, 0.765, 0.9514], ["O", "2i", 0.321, 0.6861, 0.7428], ["O", "2i", 0.3526, 0.5862, 0.523], ["O", "2i", 0.3907, 0.5706, 0.3123], ["O", "2i", 0.3927, 0.4274, 0.1408], ["O", "2i", 0.4026, 0.3872, 0.9652], ["O", "2i", 0.4324, 0.191, 0.5536], ["O", "2i", 0.4489, 0.2289, 0.3752], ["O", "2i", 0.4837, 0.0892, 0.1734]], "relaxed_in": "r²SCAN", "starting_structure": "a calculated one from the Materials Project"}, "values": {"host_band_gap_eV": 2.41, "stable_charges": null, "transition_levels": [{"charges": "+1/0", "above_valence_band_eV": null, "below_conduction_band_eV": null}, {"charges": "0/-1", "above_valence_band_eV": null, "below_conduction_band_eV": null}]}, "ground_state": {"method": "r²SCAN", "program": "our DFT code", "energy_above_hull_meV_per_atom": 9, "magnetic_order": "none"}, "notes_on_the_results": {"notes": ["VASP then ran HSE06 on three of the defect's structures and on the perfect cell, with the atoms held. Those are the states that were stable in r²SCAN or might become so, and the hybrid hasn't tested any other charge. The valence-band top is the perfect cell's highest level, moved by r²SCAN's step from its k-point to the true top, and the gap of 2.4 eV is HSE06's by our DFT code.", "The study in r²SCAN has these doubts. A hole traps itself beside it by 0.66 eV, and in the perfect crystal by 0.56 eV, so the defect hardly binds it, and the energy and levels at a charge of 0 aren't counted. The hybrid ran only on its structures, so a level beside a charge of 0 isn't settled here either.", "As the Fermi level rises through the gap, the defect's charge seems to go from +1 to 0, then −1. (+1/0) isn't settled, and came out 0.32 eV above the valence-band top and 2.09 eV below the conduction-band bottom. (0/−1) isn't settled, and came out 0.91 eV above the valence-band top and 1.51 eV below the conduction-band bottom.", "Counting from the valence-band top, the study from r²SCAN's energies, in the same gap, has (+1/0) at 0.50 eV; (0/−1) at 0.66 eV. That study's energy at a charge of 0 isn't plain r²SCAN's, whose self-interaction tends to spread a carrier. The trapped hole's energy is taken from its orbital, as calculated in the same structure without that carrier. Not all of that study's levels are settled.", "At a charge of −1, it has 9 O at 2.79 to 2.99 Å, where Ba had 9 O at 2.78 to 2.92 Å. At a charge of 0, with one unpaired electron and 61% of the atoms' spin on one O, it has 9 O at 2.81 to 2.95 Å, where Ba had 9 O at 2.78 to 2.92 Å. At a charge of +1, it has 9 O at 2.80 to 3.06 Å, where Ba had 9 O at 2.78 to 2.92 Å, and one O atom has moved 1.1 Å off its site, and two O have formed a bond of 1.46 Å.", "At a charge of 0, HSE06 leaves a force of 2.0 eV/Å, net of any in the perfect cell, on an atom, so that state might gain up to some tenths of an eV by relaxing. With self-interaction taken out, the study in r²SCAN traps a hole 0.66 eV from the valence-band top, at a charge of 0. Methods can differ by half an eV or more on such a carrier, even on one structure."]}, "run_times": {"this_property": ["Our DFT code, r²SCAN single point (60 atoms, 18 k-points): 47 s on 4 vCPUs (Intel Xeon 6975P-C).", "Our DFT code, HSE06 single point (60 atoms, 12 k-points): 5.7 min on 32 vCPUs (Intel Xeon).", "Our DFT code, r²SCAN single point with band energies (60 atoms, 24 k-points, bands at 4 k-points): 18 s on 16 vCPUs (AMD EPYC).", "Our DFT code, r²SCAN DFPT Γ-point phonons, permittivity and Born charges with their ground state (60 atoms, 32 k-points, further k-points of its own for the field's response): 32 min on 16 vCPUs (AMD EPYC).", "pydefect, finite-size charge corrections, 22 runs: 2 to 4 s each on 4 vCPUs, summing to 59 s.", "Its runs, timed or not, include those on the perfect crystal, and the semilocal search for the defect's structures."]}}